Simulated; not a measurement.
{"formula": "Tl2CdSnSe4", "space_group": "I-42m", "property": "the gap's shift by zero-point motion and by warming, and its slope", "method": {"name": "the gap with temperature, starting from the crystal as relaxed in r²SCAN+rVV10", "program": "VASP 6.6.1; our DFT code; the learned potential PET-OMAD; the learned potential PET-MAD", "settings": {"functional": "r2SCAN"}, "run_in": "r²SCAN", "in_general": "Second-order perturbation theory (Allen, Heine and Cardona, non-adiabatic) shifts the ground state's band edges by PBEsol's or r²SCAN's harmonic phonons, corrected for long polar waves. Thermal expansion comes from a learned potential, which relaxes the crystal itself, and its effect from the ground state's method. Anharmonicity, spin–orbit coupling and excitons are omitted. PBE's zero-point shifts mostly lie within 25% of measured ones (Miglio and others, 2020), and slopes are usually too gentle. A run that names no functional takes r²SCAN where the tool allows that for the crystal, and otherwise PBEsol. In our tests on 15 crystals, r²SCAN's zero-point shifts were 40% over measured ones at the median. PBEsol's shifts are ABINIT's or Quantum ESPRESSO 7.5's, with our own pseudopotentials. r²SCAN's are VASP's, from displaced supercells. Our scripts join the sums and work out α, the expansion, supercells' force constants and, outside ABINIT, the longest waves.", "caveats": ["Its expansion is a learned potential's. Such potentials' expansions are typically 10 to 20% off measurement, and they often err on which axis expands more."]}, "values": {"zero-point_shift_of_the_gap_with_r²SCAN's_phonons_in_meV": null, "shift_of_the_gap_at_300_K_from_the_static_crystal's_with_r²SCAN's_phonons_in_meV": null, "change_of_the_gap_with_temperature_near_300_K_with_r²SCAN's_phonons_in_meV/K": null, "change_of_the_gap_with_temperature_near_300_K_at_a_fixed_lattice_with_r²SCAN's_phonons_in_meV/K": null, "zero-point_shift_of_the_gap_at_a_fixed_lattice_with_r²SCAN's_phonons_in_meV": null, "shift_of_the_gap_at_300_K_at_a_fixed_lattice_with_r²SCAN's_phonons_in_meV": null, "band_gap_at_300_K_with_r²SCAN's_phonons_in_eV": null, "Fröhlich_coupling_α_of_the_more_strongly_coupled_carrier_with_r²SCAN's_phonons": null}, "structure": {"cell": {"a": 8.045, "c": 6.885}, "sites": [["Tl", "4c", 0, 0.5, 0], ["Cd", "2a", 0, 0, 0], ["Sn", "2b", 0, 0, 0.5], ["Se", "8i", 0.1739, 0.1739, 0.2655]], "relaxed_in": "r²SCAN+rVV10", "starting_structure": "a calculated one, made by putting other elements into a structure from the Materials Project or the Crystallography Open Database and relaxing it with the learned potential PET-OMat"}, "notes_on_the_results": {"notes": ["The gap with temperature, by the non-adiabatic theory of Allen, Heine and Cardona in VASP, with r²SCAN's electrons and harmonic phonons in the ground state's own cell: not settled. The phonons were calculated in one supercell, of 64 atoms and with one wave vector for its electrons, and interpolated to a mesh of 12×12×12, with a correction for longer polar waves. Halving that mesh moves the shifts at 0 and 300 K by 29 and 1 meV, and the slope by 0.12 meV/K, which is too much to trust them. What was calculated follows, but may be far off, and counts as no value. Between the ground state's band edges this calculation has a gap of 0.96 eV.", "At a fixed lattice, zero-point motion moves the valence edge (at the zone-boundary point k = (1, 0, 0)) by +31 meV and the conduction edge (at the zone-boundary point k = (1, 0, 0)) by −23, and so the gap by −53. At 300 K these are +81, +19 and −61 meV.", "For comparison, the long-range field of polar phonons alone would bind a hole by 24 meV (α = 2, with ⟨√m⟩² = 0.54 electron masses), and an electron by 23 meV (α = 2, with ⟨√m⟩² = 0.5 electron masses). That is Fröhlich's αħω, with ε∞ = 8.5, ε₀ = 24.9 and a mean polar phonon of 12 meV. The Born charges and ε∞ are by perturbation theory in our DFT code, with r²SCAN.", "The phonons' mean energy is 13 meV. The atoms' root mean square displacements along one axis at 0 and 300 K are, in pm: Se 4.8 and 13.5; Cd 5.0 and 17.0; Sn 4.1 and 12.7; Tl 5.0 and 20.0.", "The thermal expansion is by the quasi-harmonic approximation to first order, in the learned potential PET-OMAD, on a structure that the potential relaxed and DFT didn't. Put on the ground state's own cell, it changes the volume by +0.39% at 0 K and +3.15% at 300 K, by which temperature it has changed a by +1.22% and c by +0.69%. In r²SCAN+rVV10 that moves the gap by +15 and +87 meV, with a slope of +0.248 meV/K near 300 K. Such potentials' expansions are typically 10 to 20% off measurement, and they often err on which axis expands more. A check by a second learned potential gave no usable result.", "At a fixed lattice, the gap changes by −0.070 meV/K near 300 K. With the expansion's +15 and +87 meV, its shifts at 0 and 300 K would be −39 and +25 meV, with a slope of +0.178 meV/K, but those totals count as no value. None of these shifts is settled.", "The phonons were calculated in one supercell, of 64 atoms and with one wave vector for its electrons, and interpolated to a mesh of 12×12×12, with a correction for longer polar waves. Halving that mesh moves the shifts at 0 and 300 K by 29 and 1 meV, and the slope by 0.12 meV/K, which is too much to trust them. The sum's broadening, of 20 meV, makes the polar phonons' part of the slope a tenth or two too steep. The interpolation has the atoms' dipoles but not their quadrupoles, which overstates the piezoelectric coupling to sound, and can steepen the gap's fall by a few hundredths of a meV/K. Tl moves so far that anharmonicity, which is left out, probably matters at 300 K. Spin–orbit coupling is left out, which with Tl can change an edge and its shift."]}, "run_times": {"this_calculation": ["Our DFT code, r²SCAN single point (8 atoms, 5×5×5 k-mesh): 24 s on 4 vCPUs (Intel Xeon).", "Our DFT code, r²SCAN DFPT permittivity and Born charges with their ground state (8 atoms, 5×5×5 k-mesh, further k-points of its own for the field's response): 31 s on 16 vCPUs (AMD EPYC).", "The learned potential PET-OMAD, relaxation, and quasi-harmonic phonons in supercells (8-atom unit cell): 67 s on 4 vCPUs (Intel Xeon).", "Our DFT code, r²SCAN+rVV10 single point, 4 runs (8 atoms, 192 k-points): 32 to 34 s each on 4 vCPUs (Intel Xeon), summing to 2.2 min.", "Our DFT code, r²SCAN+rVV10 single point with band energies, 5 runs (8 atoms): from 18 s (5×5×5 k-mesh, bands at 5 k-points) to 29 s (5×5×5 k-mesh, bands at 38 k-points) on 4 vCPUs, summing to 2.1 min.", "The learned potential PET-MAD, relaxation, and quasi-harmonic phonons in supercells (8-atom unit cell): 85 s on 4 vCPUs (Intel Xeon)."]}}